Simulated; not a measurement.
{"formula": "ZrSe2", "space_group": "I4/m", "property": "band gap under pressure", "method": {"name": "r²SCAN+rVV10, from cells of slightly less and more volume with the shape and atoms relaxed, at 0 K", "program": "dft", "known_error": "In our tests of r²SCAN on nine mostly stiff crystals without moments, the gap's dE/d ln V was on average 1.0 eV from the measured one and its dE/dP 7 meV per GPa, though a soft crystal's error per GPa can be many times that."}, "caution": "Some of these results are doubtful; see the notes after them.", "structure": {"cell": {"a": 13.777, "c": 3.814}, "sites": [["Zr", "8h", 0.1627, 0.3302, 0], ["Se", "8h", 0.0374, 0.6661, 0], ["Se", "8h", 0.3067, 0.6456, 0]], "relaxed_in": "r²SCAN+rVV10", "starting_structure": "a calculated one from the Open Quantum Materials Database"}, "values": {"gap_slope_with_pressure_meV_per_GPa": null, "gap_slope_with_log_volume_eV": null, "least_direct_gap_slope_with_log_volume_eV": 3.59, "hydrostatic_bulk_modulus_GPa": 37.5}, "ground_state": {"method": "r²SCAN+rVV10", "program": "dft", "energy_above_hull_meV_per_atom": 92, "band_gap_eV": 0.91, "magnetic_order": "none"}, "notes_on_the_results": {"notes": ["With 2% less and more volume (steps of 0.02 in ln V), and the shape and atoms relaxed, the pressure changes by +0.77 and −0.73 GPa, which is a bulk modulus of 37.5 GPa. Each 1% of volume changes a by 0.40% and c by 0.20%.", "The r²SCAN+rVV10 gap changes by −64 meV when squeezed and by +55 meV when stretched. Those make no single slope, as the top of the valence bands moves to another k-point when squeezed. The squeezed side alone gives a dE/d ln V of 3.18 eV and the stretched side 2.77, and neither counts as a result.", "The least direct gap changes by −74 meV when squeezed and by +70 meV when stretched, so its dE/d ln V is 3.59 eV and its dE/dP is −95.7 meV per GPa.", "In this method a strain lowers the structure's energy, so it is mechanically unstable, and these results are for it with its symmetry kept.", "The remaining notes are on the crystal's structure and ground state.", "The crystal lies 92 meV per atom above another structure of this formula, one from the Materials Project in space group P-3m1.", "At its size, the gap in r²SCAN+rVV10 is typically 20 to 40% too narrow, by our tests, and can be under half the real one."]}, "run_times": {"this_property": ["r²SCAN+rVV10 relaxation in a fixed cell, 5 runs (12 atoms, 135 k-points): from 6 s (1 step) to 18 s (5 steps) on 16 vCPUs (AMD EPYC), summing to 60 s.", "r²SCAN+rVV10 single point with band energies, 3 runs (12 atoms, 81 k-points, bands at 42 k-points): 7 to 11 s each on 16 vCPUs (AMD EPYC), summing to 26 s.", "Together these used 23 vCPU-minutes."]}}